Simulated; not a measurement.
{"formula": "Fr4KLiGa2F12", "space_group": "R-3m", "property": "band gap", "method": {"name": "HSE06, without phonons or spin–orbit coupling, but for the values that name the coupling", "program": "dft"}, "notes": ["HSE06's band edges were sought on its k-mesh, at points where the ground state's bands lie at or near their edges, and where its own levels pointed to a narrower gap. So a place that symmetry doesn't fix is usually taken from those bands, and is only rough.", "The change that spin–orbit coupling makes to the gap is from HSE06 made self-consistent with it.", "Coordinates of k are in the reciprocal axes of the conventional cell.", "The remaining notes are on the crystal's structure and ground state.", "Nearly all the compounds of Fr from which the hull is built are copies of like elements' compounds, so a missing competing phase is likelier than usual."], "values": {"band_gap_eV": 8.12, "gap_type": "indirect", "valence_top_at": "near k = (0, 0.25, 1.33)", "conduction_bottom_at": "Γ", "least_direct_gap_eV": 8.18, "least_direct_gap_at": "Γ", "band_gap_with_spin_orbit_eV": 7.72, "gap_type_with_spin_orbit": "direct, or nearly so", "least_direct_gap_with_spin_orbit_eV": 7.72}, "structure": {"cell": {"a": 6.424, "c": 30.689}, "sites": [["Fr", "6c", 0, 0, 0.133], ["Fr", "6c", 0, 0, 0.2863], ["K", "3a", 0, 0, 0], ["Li", "3b", 0, 0, 0.5], ["Ga", "6c", 0, 0, 0.4156], ["F", "18h", 0.1342, 0.8658, 0.4553], ["F", "18h", 0.1411, 0.8589, 0.6183]], "relaxed_in": "r²SCAN", "starting_structure": "a guess, made by putting other elements into another crystal's structure, with its cell estimated from like compounds, by learned potentials and a fit to DFT's volumes"}, "ground_state": {"method": "r²SCAN", "program": "dft", "energy_above_hull_meV_per_atom": 0, "band_gap_eV": 6.9, "band_gap_with_spin_orbit_eV": 6.7, "magnetic_order": "none"}, "notes_on_the_results": {"on_the_method": {"known_error": "In our tests on 19 halides to which it gave over 6 eV, HSE06 was 2 eV narrower than the measured gap on average."}}, "run_times": {"this_property": ["HSE06 single point with band energies, 2 runs (20 atoms, 16 k-points): 21 s (bands at 2 k-points) and 24 s (bands at 3 k-points) on 32 vCPUs (Intel Xeon).", "HSE06+SOC single point with band energies (20 atoms, 16 k-points, bands at 2 k-points): 15 min on 32 vCPUs (Intel Xeon).", "Together these used 8.3 vCPU-hours."]}}